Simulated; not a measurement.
{"film": "amorphous Al₃O₃N", "guest": "Rh", "charge": "+1", "method": "Plane-wave PAW DFT in our DFT code, at Γ, in fixed periodic cells with one added atom of the guest. Many starts were proposed by a learned potential, and r²SCAN found every structure here, with a cutoff of 330 eV, coarse grids and a held total spin. Energies are single points at those structures, with a free spin and the program's search for lower electronic states, in r²SCAN, r²SCAN+rVV10 and PBEsol at 570 eV, and in HSE06 and DD-PBE0 at 510 eV. (The cutoffs are smooth, and the program's warnings quote their upper ends, 10% higher.) Another method may prefer another site, spin or path than r²SCAN's. DD-PBE0 is PBE0 with 1/ε∞ of exact exchange, here 0.31. A full shell with a wide gap was tested for a magnetic state only in r²SCAN. There is no spin–orbit coupling, and no thermal or zero-point term. A cell's highest filled and lowest empty Kohn–Sham levels are given where they lie at the guest, shifted for its images, which can put them outside the gap.", "cells": "The film is modelled by 6 periodic cells, with no surface, which were chosen from 12 for a low energy and a wide gap. First the learned potential PET-MAD-S 1.6 quenched them from the melt at a median rate of about 60 K/ps, with springs to keep hot anions from pairing. r²SCAN, in an earlier build of our DFT code, then aged each by keeping whichever of over 100 local disturbances lowered it, and r²SCAN+rVV10 relaxed it to zero stress. This record uses 2 of them.", "check_against_measurements": "This film and charge haven't been checked. In the method's main check, which it missed, singly charged ions' barriers in SiO₂ and As₂Se₃ were about a quarter too low. Six looser comparisons were from 56% too low to 31% too high, and four disputed or doubtful measurements were missed by factors of 2 to 9.", "known_errors": "Cells' barriers scatter by a median 21% of their mean. A missed chain leaves a barrier too high, and a missed site too low. Searched twice as hard from another seed, 11 barriers under 2.8 eV moved by a mean of 7% (37% at worst). Higher ones are usually too high: 11 moved by a mean of 12% (39% at worst), mostly downwards. The RPA, at r²SCAN's structures, differed from 113 full shells' barriers by a mean of 4%, and VASP's r²SCAN from 14 barriers by 1%. In cells four times as large, 9 barriers at charge +1 moved by a mean of 1.4%, and 3 other saddles weren't found again. Real films have rarer and deeper traps, and other defects, than a few small cells do.", "film_alone": {"atoms_in_a_cell": {"Al": 48, "N": 16, "O": 48}, "density_g_per_cm3": 3.19, "r²SCAN_permittivity_at_Γ_as_a_median_of_three_cells": {"static": 8.93, "optical": 3.19}, "gap_at_Γ_eV": {"r²SCAN": 3.8, "r²SCAN+rVV10": 3.74, "PBEsol": 3.14, "HSE06": 4.7, "DD-PBE0": 5.99}}, "definitions": "A cell's barrier is the highest top on the lowest chain of hops found that takes the guest from its lowest site to a site at least 10 Å away, and counts from the lowest site. The search, in r²SCAN, pulled the guest from the low sites in many directions, ran elastic bands between some of them, converged the saddles that mattered, and relaxed to both sides of each. The other methods were run only at the first site and r²SCAN's one or two highest tops, so they can miss their own highest. It's that atom's own barrier, with no field and no other defect. The charge is the whole cell's, and the barrier has no correction for its images. The film's strain energy is that of its atoms as they stand, with the guest taken away, over the untouched film. Its lasting change compares the last site with the first, each emptied and relaxed. Two of the film's atoms count as bonded up to 0.33 Å over their covalent radii's sum, unless both are Si, Ge, B or P and they share two or more N, O or C neighbours. A bond is listed as broken or made only if their distance also changes by over 0.5 Å, and a metal's contacts with metals, Si or Ge aren't listed.", "this_charge's_mean_energy_over_the_stablest_at_mid-gap_eV": {"r²SCAN": 0.0, "HSE06": 0.0}, "mean_barrier_eV": {"r²SCAN": 2.7, "r²SCAN+rVV10": 2.7, "PBEsol": 2.58, "HSE06": 2.63, "DD-PBE0": 2.63}, "methods_spread_percent_of_r²SCAN's": 4, "methods_agree_on_the_cells'_order": true, "rates": {"about": "log₁₀ of the rate a second of such a move, from each method's mean barrier, with an assumed prefactor of 10¹³ a second, no field, and the film and the charge unchanged. An error of 0.2 eV is 1.5 powers of ten at 400 °C.", "100 °C": {"r²SCAN": -23.5, "r²SCAN+rVV10": -23.5, "PBEsol": -21.8, "HSE06": -22.5, "DD-PBE0": -22.5, "r²SCAN's_slowest_and_fastest_cells": [-30.5, -16.3]}, "400 °C": {"r²SCAN": -7.2, "r²SCAN+rVV10": -7.2, "PBEsol": -6.3, "HSE06": -6.7, "DD-PBE0": -6.7, "r²SCAN's_slowest_and_fastest_cells": [-11.1, -3.3]}}, "by_cell": {"cell 1": {"search": "13 paths that a learned potential proposed, 334 pulls and 16 bands met 159 sites and 65 converged saddles, in 12,701 force calls, of which the last 3,681 gained little or nothing.", "barrier_eV": {"r²SCAN": 2.17, "r²SCAN+rVV10": 2.16, "PBEsol": 2.05, "HSE06": 2.12, "DD-PBE0": 2.13}, "r²SCAN": {"lowest_site": {"film's_bonds_changed": {"broken": {"Al–O": 1, "Al–N": 2}, "made": {"Al–O": 2}}, "neighbours_Å": "N 2.10, O 2.11, N 2.13, Al 2.27, N 2.31", "guest's_Bader_charge_e": -0.06, "cell's_moment_μB": 0, "highest_filled_level": {"over_the_film's_valence_edge_eV": 0.9, "share_on_the_guest": 0.65}, "lowest_empty_level": {"over_the_film's_valence_edge_eV": 3.33, "share_on_the_guest": 0.4}, "film's_strain_energy_eV": 2.71, "atoms_within_3.6_Å_of_the_guest_xyz": "N 1.25 0.27 1.67; O -0.98 -0.31 -1.85; N 1.18 1.44 -1.03; Al -1.26 1.35 1.32; N -2.07 -0.47 0.92; Al 0.22 -1.60 -1.96; Al 2.05 1.44 0.55; Al -0.49 2.34 -1.06; Al -2.64 0.08 -0.85; N -0.41 -2.83 -0.76; Al -1.99 -2.24 0.14; O 2.09 -1.21 -1.78; O -0.55 2.87 0.68; Al 2.18 0.55 -2.23; N -2.30 1.82 -1.41; Al 1.66 -1.28 2.54; O -0.80 1.49 3.02; Al 0.36 -3.38 0.82; Al 0.78 0.87 3.32; O 1.79 -2.70 1.51"}, "highest_top": {"distance_from_the_lowest_site_Å": 1.9, "film's_bonds_changed_since_then": {"made": {"Al–O": 1, "Al–N": 1}}, "neighbours_Å": "N 2.05, N 2.08, O 2.10, Al 2.41, Al 2.45, O 2.57, Al 2.61", "guest's_Bader_charge_e": 0.09, "cell's_moment_μB": 0.0, "highest_filled_level": {"over_the_film's_valence_edge_eV": 0.83, "share_on_the_guest": 0.69}, "lowest_empty_level": {"over_the_film's_valence_edge_eV": 1.9, "share_on_the_guest": 0.55}, "film's_strain_energy_eV": 2.1, "atoms_within_3.6_Å_of_the_guest_xyz": "N 1.50 1.39 0.17; N -1.92 0.58 -0.57; O -0.72 -1.96 0.24; Al 2.09 -0.15 1.20; Al -0.90 2.28 -0.13; O 2.03 -1.58 0.07; Al 0.70 -2.39 -0.75; Al -1.70 -1.18 -1.59; N -0.03 -1.71 -2.33; Al 1.09 2.01 1.87; N 1.23 0.36 2.74; O -0.46 2.71 1.53; O -0.17 1.20 -2.99; Al 0.64 -0.29 -3.31; Al -3.17 1.38 0.58; Al 2.20 2.62 -1.00; Al -2.45 1.22 -2.29"}, "hops": [{"top_eV": 2.17, "neighbours_at_the_top_Å": "N 2.05, N 2.08, O 2.10, Al 2.41, Al 2.45, O 2.57, Al 2.61", "next_site_eV": 0.08, "neighbours_there_Å": "O 2.08, N 2.17, O 2.17, N 2.35, Al 2.42, Al 2.62, O 2.64", "guest_moves_Å": 3.1, "film's_largest_move_Å": 1.3, "lesser_sites_passed": 3}, {"top_eV": 1.77, "neighbours_at_the_top_Å": "O 2.08, O 2.22, N 2.32, O 2.44, Al 2.56", "next_site_eV": 1.23, "neighbours_there_Å": "N 1.97, O 2.00, Al 2.34, O 2.41", "guest_moves_Å": 2.3, "film's_largest_move_Å": 0.6, "lesser_sites_passed": 3}, {"top_eV": 1.86, "neighbours_at_the_top_Å": "O 2.03, O 2.19, O 2.37, O 2.50, Al 2.50, N 2.52", "next_site_eV": 1.31, "neighbours_there_Å": "O 2.12, N 2.14, O 2.15, Al 2.47, O 2.50, O 2.61", "guest_moves_Å": 2.4, "film's_largest_move_Å": 0.9}, {"top_eV": 1.97, "neighbours_at_the_top_Å": "O 2.11, N 2.12, Al 2.38, Al 2.57, O 2.60, O 2.66", "next_site_eV": 1.15, "neighbours_there_Å": "O 2.03, O 2.06, O 2.08, O 2.13, Al 2.34", "guest_moves_Å": 4.0, "film's_largest_move_Å": 0.7, "lesser_sites_passed": 5}, {"top_eV": 2.01, "neighbours_at_the_top_Å": "O 1.99, O 2.17, O 2.22, Al 2.37, O 2.43, O 2.56", "next_site_eV": 1.18, "neighbours_there_Å": "O 2.06, O 2.08, O 2.19, O 2.21, Al 2.25", "guest_moves_Å": 1.1, "film's_largest_move_Å": 1.0}, {"top_eV": 1.84, "neighbours_at_the_top_Å": "O 2.08, O 2.14, O 2.33, Al 2.45, O 2.48", "next_site_eV": 1.56, "neighbours_there_Å": "O 2.06, O 2.13, O 2.16, O 2.60", "guest_moves_Å": 1.1, "film's_largest_move_Å": 0.7}], "film's_bonds_changed_at_the_end": {"broken": {"Al–O": 1}, "made": {"Al–O": 1, "Al–N": 2}}, "lasting_change_in_the_film_eV": -0.54}}, "cell 2": {"search": "8 paths that a learned potential proposed, 270 pulls and 10 bands met 127 sites and 37 converged saddles, in 9,129 force calls, of which the last 4,763 gained little or nothing.", "barrier_eV": {"r²SCAN+rVV10": 3.24, "PBEsol": 3.12, "HSE06": 3.15, "DD-PBE0": 3.13}, "r²SCAN": {"lowest_site": {"film's_bonds_changed": {"broken": {"Al–O": 2, "Al–N": 1}, "made": {"Al–O": 2}}, "neighbours_Å": "N 2.06, O 2.10, O 2.20, O 2.25, Al 2.58", "guest's_Bader_charge_e": 0.16, "cell's_moment_μB": 0, "highest_filled_level": {"over_the_film's_valence_edge_eV": 0.85, "share_on_the_guest": 0.58}, "lowest_empty_level": {"over_the_film's_valence_edge_eV": 3.24, "share_on_the_guest": 0.49}, "film's_strain_energy_eV": 2.16, "atoms_within_3.6_Å_of_the_guest_xyz": "N 0.24 0.63 -1.94; O 1.47 1.50 -0.01; O -1.83 -1.20 0.23; O 0.09 -1.04 2.00; Al 1.48 -1.87 0.98; Al 1.43 -0.75 -2.02; Al 0.35 2.67 0.78; Al -1.13 1.80 -1.98; Al -0.25 0.66 2.82; N 1.42 -2.35 -0.96; Al -1.69 -1.39 1.99; Al 2.66 0.86 1.13; O -0.89 2.14 1.94; O 1.46 1.26 2.36; Al 1.78 1.79 -1.90; N -0.98 3.04 -0.57; O 2.90 0.35 -1.89; O -2.63 0.82 -2.13; O -2.00 0.09 2.87; N 3.14 -0.94 1.27; Al -2.21 2.64 0.83"}, "highest_top": {"distance_from_the_lowest_site_Å": 4.3, "film's_bonds_changed_since_then": {"broken": {"Al–O": 7}, "made": {"Al–O": 5, "Al–N": 1}}, "neighbours_Å": "O 2.04, O 2.23, O 2.25, N 2.41, Al 2.49, Al 2.56", "guest's_Bader_charge_e": 0.2, "cell's_moment_μB": 0.0, "guest's_Hirshfeld_moment_μB": 0.01, "highest_filled_level": {"over_the_film's_valence_edge_eV": 0.85, "share_on_the_guest": 0.78}, "lowest_empty_level": {"over_the_film's_valence_edge_eV": 2.29, "share_on_the_guest": 0.61}, "film's_strain_energy_eV": 3.45, "atoms_within_3.6_Å_of_the_guest_xyz": "O 1.51 -1.29 0.49; O -1.62 -1.53 -0.21; O -1.75 0.93 -1.07; N 1.58 1.24 1.33; Al -0.19 -2.44 0.43; Al -1.26 2.23 0.12; Al 2.25 -0.60 -1.14; Al 1.74 2.24 -0.26; O -1.24 1.83 1.87; N 2.19 1.23 -1.79; Al -2.84 -0.60 -1.10; O 0.26 -2.84 -1.21; O -0.09 -2.19 2.26; Al 2.79 -0.18 1.52; Al 0.40 2.53 1.96; N 0.26 3.32 0.20; O -0.22 1.03 -3.38; O -2.45 -0.75 2.46"}, "hops": [{"top_eV": 0.86, "neighbours_at_the_top_Å": "O 2.05, O 2.09, N 2.16", "next_site_eV": 0.32, "neighbours_there_Å": "O 2.04, O 2.16, N 2.20, O 2.28, Al 2.46", "guest_moves_Å": 1.3, "film's_largest_move_Å": 1.1, "lesser_sites_passed": 1}, {"top_eV": 1.4, "neighbours_at_the_top_Å": "N 2.09, O 2.22, Al 2.38, O 2.42, N 2.44, O 2.56, Al 2.78", "next_site_eV": 0.81, "neighbours_there_Å": "O 2.02, N 2.12, O 2.14, Al 2.40, O 2.48, O 2.64, Al 2.65", "guest_moves_Å": 1.4, "film's_largest_move_Å": 0.6}, {"neighbours_at_the_top_Å": "O 2.04, O 2.23, O 2.25, N 2.41, Al 2.49, Al 2.56", "next_site_eV": 1.42, "neighbours_there_Å": "O 2.03, O 2.05, N 2.15, O 2.15, Al 2.38, Al 2.50", "guest_moves_Å": 3.7, "film's_largest_move_Å": 0.3, "lesser_sites_passed": 3}, {"top_eV": 2.47, "neighbours_at_the_top_Å": "O 1.97, O 2.07, O 2.15, Al 2.41, O 2.61, N 2.69", "next_site_eV": 0.61, "neighbours_there_Å": "O 2.00, O 2.11, O 2.11, O 2.11, Al 2.47", "guest_moves_Å": 1.5, "film's_largest_move_Å": 0.5}, {"top_eV": 2.53, "neighbours_at_the_top_Å": "O 2.02, O 2.22, O 2.29, Al 2.38, O 2.62, O 2.64, Al 2.73", "next_site_eV": 1.29, "neighbours_there_Å": "O 2.09, O 2.13, N 2.13, O 2.17, Al 2.42, Al 2.47", "guest_moves_Å": 2.9, "film's_largest_move_Å": 0.8, "lesser_sites_passed": 3}, {"top_eV": 2.64, "neighbours_at_the_top_Å": "O 2.00, O 2.01, O 2.31, Al 2.37, O 2.42", "next_site_eV": 0.08, "neighbours_there_Å": "O 2.09, N 2.15, O 2.16, O 2.24, Al 2.49", "guest_moves_Å": 3.6, "film's_largest_move_Å": 0.6, "lesser_sites_passed": 1}], "film's_bonds_changed_at_the_end": {"broken": {"Al–O": 4}, "made": {"Al–O": 2, "Al–N": 1}}, "lasting_change_in_the_film_eV": -0.68}}}, "run_times": ["further relaxations at one charge, in r²SCAN at the searches' cutoff, in our DFT code, 2 runs (113 atoms): 72 to 123 s each on one H100.", "a stretch of the search for hops, in r²SCAN at the searches' cutoff, in our DFT code, 4 runs (113 atoms): 320 to 770 s each on one H100.", "searches for saddles and their ends with a learned potential, and not DFT, 4 runs (113 atoms): 385 to 514 s each on one shared H100.", "saddles from proposed paths, in r²SCAN at the searches' cutoff, in our DFT code, 2 runs (113 atoms): 144 to 229 s each on one H100.", "single points in r²SCAN, with the search for lower states, in our DFT code, 8 runs (112 to 113 atoms): 58 to 809 s each on 8 vCPUs (AMD EPYC 9755).", "single points in r²SCAN, then r²SCAN+rVV10, then PBEsol, with the search for lower states, in our DFT code, 5 runs (113 atoms): 136 to 466 s each on 8 vCPUs (AMD EPYC 9755).", "single points in HSE06, then DD-PBE0, with the search for lower states, in our DFT code, 5 runs (113 atoms): 28 to 56 s each on one H100.", "relaxations of the film with the guest taken out, in r²SCAN at the searches' cutoff, in our DFT code, 2 runs (112 atoms): 108 to 210 s each on 4 vCPUs (AMD EPYC 9755)."]}